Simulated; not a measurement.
{"formula": "ZnInBrCl2", "space_group": "P2_1/m", "property": "spin–orbit splittings at the band edges", "method": {"name": "r²SCAN with spin–orbit coupling", "program": "dft", "known_error": "In our tests on 11 semiconductors with no atom heavier than tellurium, r²SCAN's split-off energies were typically 5% under the measured ones (in Carrier and Wei, arXiv:cond-mat/0403409), while its gaps are usually too narrow, and its spin splittings have had only one test against measurement (Sakano et al., arXiv:1205.3005)."}, "notes": ["The bands, and so the gap, were made self-consistent with spin–orbit coupling, with no atom moved.", "The crystal has an inversion, which with time reversal keeps every level twofold, so no band's spins are split.", "Coordinates of k are in the reciprocal axes of the conventional cell.", "The remaining notes are on the crystal's structure and ground state.", "The gap of a halide in r²SCAN+rVV10 is typically 25 to 35% too narrow, by our tests."], "caution": "The crystal's structure or ground state is in some doubt; see the notes after the results.", "structure": {"cell": {"a": 7.607, "b": 5.281, "c": 6.98, "beta": 103.82}, "sites": [["Zn", "2e", 0.0374, 0.25, 0.1881], ["In", "2e", 0.4048, 0.25, 0.7915], ["Br", "2e", 0.3496, 0.25, 0.3448], ["Cl", "2e", 0.8074, 0.25, 0.3316], ["Cl", "2e", 0.979, 0.25, 0.8511]], "relaxed_in": "r²SCAN+rVV10", "starting_structure": "a calculated one from the Alexandria database"}, "values": {"r²SCAN_gap_without_the_coupling_eV": 3.37, "r²SCAN_gap_with_the_coupling_eV": 3.33, "valence_top_at": "near k = (0.42, 0, −0.29)", "conduction_bottom_at": "near k = (0.49, 0, −0.35)", "valence_spin_splitting_meV": 0, "valence_spin_splitting_coefficient_α_eV_Å": 0, "conduction_spin_splitting_meV": 0, "conduction_spin_splitting_coefficient_α_eV_Å": 0}, "ground_state": {"method": "r²SCAN+rVV10", "program": "dft", "energy_above_hull_meV_per_atom": 31, "magnetic_order": "none"}, "notes_on_the_results": {"notes": ["Without the coupling, neither edge is a threefold level that lies clear of the other bands, so no split-off energy is given.", "The remaining notes are on the crystal's structure and ground state.", "The crystal's relaxation moved far from the starting structure."]}, "run_times": {"this_property": ["r²SCAN single point, 2 runs (10 atoms): 12 s (36 k-points) and 17 s (144 k-points) on 4 vCPUs (Intel Xeon).", "r²SCAN single point with band energies (10 atoms, 36 k-points, bands at 97 k-points): 7 s on 16 vCPUs (Intel Xeon).", "r²SCAN single point with band energies, 3 runs (10 atoms, 36 k-points): from 12 s (bands at 10 k-points) to 16 s (bands at 25 k-points) on 4 vCPUs (Intel Xeon), summing to 43 s.", "r²SCAN+SOC single point with band energies (10 atoms, 36 k-points, with a search for the band edges over many further k-points): 10 s on 16 vCPUs (Intel Xeon).", "Together these used 9.3 vCPU-minutes."]}}